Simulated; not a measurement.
{"material": "Cmcm ScGe₂(010) on I4/mcm Cr₅B₃(001)", "family": "joints between two conductors", "design": {"substrate": "Cr5B3", "film": "ScGe2", "fit": 1}, "method": "One abrupt interface between two stoichiometric slabs in vacuum, at 0 K, with the film strained to the substrate. Indices are on the axes of each space group's standard setting. Each crystal was relaxed beforehand in r²SCAN+rVV10 in VASP. The learned potential PET-MAD ranked its faces and endings, and with D3 chose the arrangement, and but for magnetic metals and some other magnets set the film's thinning and inner displacements and each slab's far face, which DFT holds as they are. r²SCAN+rVV10 in our DFT code (PAW, 480 eV, dipole correction) relaxed up to 6 Å on each side of the interface, and the same atoms of each slab alone, for up to three pairs of endings. The values are those of the pair with the highest work of separation less the cost of its two cuts, which is the potential's less what the bare slabs gain in DFT.", "check_against_measurements": {"summary": "The works were compared with published values for 30 pairs. The 6 pairs of solid elements, whose values rest on estimated surface energies, were 0.27 J/m² off (root mean square), but the 24 of a metal on a carbide, nitride or boride, mostly measured as liquid drops and then raised by 28% (the median by which the solid metals' calculated surface energies exceed their liquids' measured surface tensions), were 1.3 J/m² too high on average, and their differences hardly beat predicting none (1.15 against 1.26 J/m²). The work functions of 41 faces, nearly all of elements, were 0.31 eV off, and 0.11 eV too low on average. Works between other compounds, and the distance, are unchecked. About a fifth of the library was added after this comparison: most of its magnets, ordered alloys and semimetals, every crystal of over 24 atoms, and those with Pr, Nd or a noble gas.", "properties": {"work of separation": {"bar": "missed, with an error in a change of 1.18 J/m², against a bar of 0.45 and 1.44 for predicting no change", "least_change_taken_as_resolved": "1.45 J/m²"}, "contact potential": {"bar": "missed, with an error in a change of 0.41 eV, against a bar of 0.30 and 0.82 for predicting no change", "least_change_taken_as_resolved": "0.45 eV"}}}, "warnings": ["Nothing tests how far the two crystals would react in time, or whether this interface could be grown. Other faces, endings or oxygen contents can give very different values."], "substrate": {"formula": "Cr5B3", "space_group": "I4/mcm", "lattice_lengths_A": [5.404, 5.404, 9.836], "face": "(001)", "cells_in_the_ending": 1, "outer_planes_before_relaxing": "Cr₄, Cr₂B₄ at 1.4 Å, Cr₄ at 2.9 Å", "on_the_relaxed_bare_face": "each element's outermost atom lies at a depth of 0.0 Å for Cr and 1.3 Å for B", "bare_work_function_eV": 4.41}, "film": {"formula": "ScGe2", "space_group": "Cmcm", "lattice_lengths_A": [3.868, 14.955, 3.777], "face": "(010)", "cells_in_the_ending": 1, "outer_planes_before_relaxing": "Ge₂, Sc at 2.2 Å, Ge at 2.9 Å", "on_the_relaxed_bare_face": "each element's outermost atom lies at a depth of 0.0 Å for Ge and 2.2 Å for Sc", "note": "The lattice lengths are the unstrained crystal's, and the bare levels the strained film's.", "bare_work_function_eV": 5.13}, "fit": "2 cells of ScGe₂(010) on 1 of Cr₅B₃(001), with [10-1] along [100], in 29.2 Å² and 72 atoms; the film is strained by +1.2% and −1.2% in the plane and +0.2% along its normal", "values": {"work_of_separation_J_per_m2": 5.45, "shortest_distance_across_A": 2.42, "contact_potential_eV": 0.72}, "standard_errors": {}, "definitions": {"work_of_separation_J_per_m2": "The energy to part the interface into two relaxed slabs, with the film still strained.", "shortest_distance_across_A": "The shortest distance between an atom of the substrate and one of the film.", "contact_potential_eV": "The film's work function less the substrate's, on the bare faces that join."}, "search": ["the learned potential PET-MAD, with D3's dispersion, relaxed 48 placings of 6 pairs of endings, and has a work of separation of 5.29 J/m² for this one", "Cr₅B₃ ends, before relaxing and in one cell of its face, in Cr₄, Cr₂B₄ at 1.4 Å, Cr₄ at 2.9 Å", "ScGe₂ ends, before relaxing and in one cell of its face, in Ge₂, Sc at 2.2 Å, Ge at 2.9 Å"], "other_endings": ["in the same DFT with Cr₅B₃ ending in B, Cr₄ at 1.0 Å, Cr₂B₄ at 2.5 Å (the cut goes through a plane of B₂, and leaves it partly filled, with B), which ranks 1.00 J/m² behind: contact potential +0.18 eV and work of separation 4.50 J/m², with a bare work function of 4.94 eV for Cr₅B₃ and Ge–B nearest across (its joined cell's furthest atom, of Ge, moved 0.94 Å)", "in the same DFT with ScGe₂ ending in Sc, Ge at 0.7 Å, Ge at 2.4 Å, which ranks 1.79 J/m² behind: contact potential −1.57 eV and work of separation 3.67 J/m², with a bare work function of 2.84 eV for ScGe₂ and Ge–Cr nearest across (its joined cell's furthest atom, of Ge, moved 0.37 Å)"], "bonding": "shortest distance across 2.42 Å (Ge–Cr, the film's atom first); contacts within 1.17 times their covalent radii and 0.7 Å of both atoms' shortest: Ge–Cr 44.5 per nm² at 2.42–2.81 Å", "structure": {"cell_A": [[5.404, 0.0, 0.0], [0.0, 5.404, 0.0], [0.0, 0.0, 40.96]], "symbols": "B B Cr Cr Cr Cr Cr Cr B B B B Cr Cr Cr Cr B B Cr Cr Cr Cr Cr Cr B B B B Cr Cr Cr Cr B B Cr Cr Cr Cr Cr Cr B B B B Cr Cr Cr Cr Sc Ge Ge Sc Ge Ge Sc Ge Ge Sc Ge Ge Sc Ge Ge Sc Ge Ge Sc Ge Ge Sc Ge Ge", "substrate_atoms": 48, "positions_from_the_learned_potential_A": [[2.7, 2.7, 6.64], [0.0, 0.0, 6.64], [0.97, 3.68, 7.25], [1.73, 0.97, 7.25], [4.43, 1.73, 7.25], [3.67, 4.43, 7.25], [5.4, 0.0, 8.8], [2.7, 2.7, 8.8], [3.33, 0.62, 8.66], [2.08, 4.78, 8.66], [4.78, 3.33, 8.66], [0.62, 2.08, 8.66], [4.48, 1.78, 10.15], [3.63, 4.48, 10.15], [0.92, 3.63, 10.15], [1.78, 0.93, 10.15], [5.4, 5.4, 11.17], [2.7, 2.7, 11.17], [3.63, 0.93, 12.19], [4.48, 3.63, 12.19], [1.78, 4.48, 12.19], [0.93, 1.78, 12.19], [2.7, 2.7, 13.63], [5.4, 5.4, 13.63], [0.64, 3.34, 13.63], [4.77, 2.06, 13.63], [2.06, 0.64, 13.63], [3.34, 4.77, 13.63], [1.78, 4.48, 15.07], [0.93, 1.78, 15.07], [3.63, 0.93, 15.07], [4.48, 3.63, 15.07], [2.7, 2.7, 16.09], [0.0, 5.4, 16.09], [0.92, 3.63, 17.1], [1.78, 0.93, 17.11], [4.48, 1.78, 17.11], [3.63, 4.48, 17.11], [0.0, 5.4, 18.52], [2.7, 2.71, 18.51], [3.33, 0.63, 18.57], [2.08, 4.79, 18.58], [4.78, 3.32, 18.58], [0.62, 2.07, 18.58], [4.44, 1.74, 19.99], [3.66, 4.45, 19.96], [0.96, 3.66, 19.93], [1.75, 0.96, 19.98], [4.27, 1.51, 34.32], [1.56, 1.51, 34.07], [0.21, 0.16, 32.24], [2.92, 0.15, 31.52], [1.57, 1.51, 29.37], [1.57, 4.21, 29.33], [0.22, 0.16, 27.14], [0.22, 2.86, 26.44], [1.56, 4.21, 24.77], [1.59, 1.5, 24.04], [3.01, 0.26, 21.97], [0.16, 5.37, 21.62], [1.56, 4.21, 34.32], [4.27, 4.21, 34.07], [2.92, 2.86, 32.24], [0.21, 2.86, 31.52], [4.27, 4.21, 29.37], [4.27, 1.51, 29.33], [2.92, 2.86, 27.14], [2.92, 0.16, 26.44], [4.27, 1.51, 24.8], [4.26, 4.22, 24.03], [0.1, 2.68, 21.98], [2.73, 2.85, 21.62]], "relaxed_positions_A": [[2.7, 2.7, 6.64], [0.0, 0.0, 6.64], [0.97, 3.68, 7.25], [1.73, 0.97, 7.25], [4.43, 1.73, 7.25], [3.67, 4.43, 7.25], [5.4, 0.0, 8.8], [2.7, 2.7, 8.8], [3.33, 0.62, 8.66], [2.08, 4.78, 8.66], [4.78, 3.33, 8.66], [0.62, 2.08, 8.66], [4.48, 1.78, 10.15], [3.63, 4.48, 10.15], [0.92, 3.63, 10.15], [1.78, 0.93, 10.15], [5.4, 5.4, 11.17], [2.7, 2.7, 11.17], [3.63, 0.93, 12.19], [4.48, 3.63, 12.19], [1.78, 4.48, 12.19], [0.93, 1.78, 12.19], [2.7, 2.7, 13.63], [5.4, 5.4, 13.63], [0.64, 3.34, 13.63], [4.77, 2.06, 13.63], [2.06, 0.64, 13.63], [3.34, 4.77, 13.63], [1.78, 4.48, 15.07], [0.93, 1.78, 15.07], [3.63, 0.93, 15.07], [4.48, 3.63, 15.07], [2.7, 2.7, 16.1], [0.0, 5.4, 16.1], [0.92, 3.62, 17.11], [1.78, 0.92, 17.11], [4.49, 1.78, 17.11], [3.62, 4.49, 17.11], [0.0, 5.4, 18.52], [2.7, 2.7, 18.52], [3.33, 0.63, 18.58], [2.08, 4.79, 18.58], [4.78, 3.32, 18.59], [0.62, 2.07, 18.59], [4.43, 1.73, 19.98], [3.67, 4.44, 19.95], [0.98, 3.67, 19.92], [1.74, 0.97, 19.96], [4.22, 1.49, 34.36], [1.52, 1.49, 34.12], [0.17, 0.14, 32.29], [2.88, 0.13, 31.57], [1.53, 1.49, 29.41], [1.53, 4.19, 29.38], [0.18, 0.14, 27.19], [0.18, 2.84, 26.49], [1.52, 4.18, 24.82], [1.55, 1.47, 24.04], [3.03, 0.3, 21.96], [0.17, 5.39, 21.66], [1.52, 4.19, 34.36], [4.22, 4.19, 34.12], [2.87, 2.84, 32.29], [0.17, 2.84, 31.57], [4.23, 4.19, 29.41], [4.23, 1.49, 29.38], [2.88, 2.84, 27.19], [2.88, 0.14, 26.49], [4.23, 1.49, 24.85], [4.21, 4.21, 24.04], [0.09, 2.72, 21.97], [2.73, 2.86, 21.65]], "largest_force_eV_per_A": 0.018}, "run_times": ["structure search with the learned potential PET-MAD and D3 (72 atoms): 182 s on 16 vCPUs (AMD EPYC).", "r²SCAN+rVV10 relaxation of a slab in our DFT code, 7 runs (24 to 72 atoms): 65 to 285 s each on 16 vCPUs (AMD EPYC, Intel Xeon).", "r²SCAN+rVV10 single point of a slab in our DFT code, 7 runs (24 to 72 atoms): 33 to 268 s each on 16 vCPUs (Intel Xeon)."]}